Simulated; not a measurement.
{"formula": "Ti2Sn3", "space_group": "Cmce", "property": "vacancy", "of": {"defect": "Sn vacancy", "site": ["Sn", "8e", 0.25, 0.0202, 0.25], "charge": 0}, "method": {"name": "r²SCAN supercell, relaxed in a fixed cell", "program": "dft", "known_error": "In 25 pure metals the vacancy's energy was 0.3 eV from the measured one on average and up to 1.1 eV off; no alloy or metallic compound was checked, and of magnetic compounds only two oxides, whose O vacancies were 0.3 and 0.9 eV too high."}, "notes": ["It is in a supercell of 80 atoms that repeats every 12.6 Å.", "In the compound the chemical potential of Sn is at most its element's, and wherever it is lower, the vacancy costs less by as much.", "An element's sites are numbered in the order in which the structure lists them.", "The values leave out spin–orbit coupling."], "values": {"formation_energy_with_its_atom_put_in_its_element_eV": 1.26, "the_same_with_no_atom_moved_eV": 1.85, "element_as": "grey Sn (space group Fd-3m)", "change_of_net_moment_muB": 0.0}, "structure": {"cell": {"a": 5.967, "b": 19.99, "c": 7.022}, "sites": [["Ti", "8e", 0.25, 0.1631, 0.25], ["Ti", "8f", 0, 0.0807, 0.5472], ["Sn", "8e", 0.25, 0.0202, 0.25], ["Sn", "8f", 0, 0.1213, 0.9263], ["Sn", "8f", 0, 0.2244, 0.5713]], "relaxed_in": "r²SCAN", "starting_structure": "a measured one from the Crystallography Open Database"}, "ground_state": {"method": "r²SCAN", "program": "dft", "energy_above_hull_meV_per_atom": 0, "magnetic_order": "none"}, "notes_on_the_results": {"notes": ["Of the sites that DFT relaxed, the cheapest is Sn1.", "Relaxing moves the nearest atoms: 5 Ti by 0.05 Å outwards on average; 4 Sn by 0.07 to 0.37 Å inwards.", "A learned potential (PET-OMat) gave DFT its first guesses, and found no other low minimum by pushing the atoms around this vacancy. From the undistorted crystal, DFT reached the same energy. Also relaxed: Sn2, 0.74 eV higher (its largest move is Sn's 0.17 Å). A further site was relaxed only with that potential, which puts Sn3 higher, though it can misrank them."]}, "run_times": {"this_property": ["The learned potential PET-OMat, relaxations of a supercell with a vacancy (79 atoms, 3 defect positions): 30 s on 16 vCPUs (Intel Xeon).", "r²SCAN relaxation in a fixed cell, 4 runs (12 k-points, 4 steps): from 16 min to 26 min (both of those: 79 atoms) on 16 vCPUs, summing to 79 min.", "r²SCAN single point, 9 runs: from 47 s (20 atoms, 420 k-points) to 53 min (79 atoms, 12 k-points, spin-polarised) on 16 vCPUs, summing to 3.6 h.", "r²SCAN single point (20 atoms, 48 k-points): 16 s on 4 vCPUs (AMD EPYC).", "r²SCAN single point (79 atoms, 105 k-points): 21 min on 32 vCPUs (AMD EPYC).", "Together these used 91 vCPU-hours.", "Its runs, timed or not, include those on the perfect crystal, but not any shared ones behind its element's energy."]}}